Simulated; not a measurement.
{"formula": "Sc3FeGa3Sn2", "space_group": "P-62m", "property": "Bader charges", "method": {"name": "r²SCAN, with Bader's analysis of the density", "program": "our DFT code", "known_error": "In our tests on over 100 crystals, our DFT code's and VASP's mean charges of an element differed by 0.01 e in the median, and by about 0.3 e at most, in perchlorates, where our DFT code's match a calculation with all the electrons."}, "notes": ["A Bader charge is not an oxidation state: in a salt it's usually smaller, and in an alloy it also counts how the atoms share the space.", "Our own script averages the atoms' charges, and gives any maximum of the density on a bond between two like atoms of a non-metal or metalloid to those atoms.", "Electrons between the atoms, as in an electride, count as an atom's unless the density has a maximum there.", "The values leave out spin–orbit coupling.", "The remaining notes are on the crystal's structure and ground state.", "r²SCAN puts the magnetic metals Cr, Fe and Co too low in energy beside many of their compounds, so one that has been made can seem unstable, most of all where that element is among its competing phases.", "r²SCAN can give a metal moments that are too large, or that the real one lacks, and can choose the wrong order."], "values": {"mean_charges_e": {"Sc": 1.48, "Fe": -0.79, "Ga": -0.3, "Sn": -1.38}, "mean_basin_volumes_Å3": {"Sc": 12.3, "Fe": 16.6, "Ga": 18.8, "Sn": 31.7}}, "structure": {"cell": {"a": 7.015, "c": 4.066}, "sites": [["Sc", "3f", 0.3706, 0, 0], ["Fe", "1a", 0, 0, 0], ["Ga", "3g", 0.7789, 0, 0.5], ["Sn", "2d", "1/3", "2/3", 0.5]], "relaxed_in": "r²SCAN", "starting_structure": "a calculated one from the Alexandria database"}, "ground_state": {"method": "r²SCAN", "program": "our DFT code", "energy_above_hull_meV_per_atom": 82, "magnetic_order": "antiferromagnetic"}, "run_times": {"this_property": ["Our DFT code, r²SCAN single point with Bader charges (18 atoms, 294 k-points, spin-polarised): 67 s on 16 vCPUs (AMD EPYC)."]}}